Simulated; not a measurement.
{"formula": "La2PdZnAs2O2", "space_group": "P-4m2", "property": "band gap", "method": {"name": "HSE06, without phonons or spin–orbit coupling", "program": "dft", "known_error": "In our tests HSE06 closed several narrow gaps, of up to 0.3 eV, and an optical one of 0.75 eV. A zero can also be false where the real crystal has a lower symmetry."}, "notes": ["The calculation keeps the crystal's symmetry, so it could miss a gap that needs orbitals or charges to order, or atoms to pair."], "structure": {"cell": {"a": 4.104, "c": 8.931}, "sites": [["La", "2g", 0, 0.5, 0.3644], ["Pd", "1a", 0, 0, 0], ["Zn", "1b", 0.5, 0.5, 0], ["As", "2g", 0, 0.5, 0.8326], ["O", "1c", 0.5, 0.5, 0.5], ["O", "1d", 0, 0, 0.5]], "relaxed_in": "r²SCAN", "starting_structure": "a calculated one from the Open Quantum Materials Database"}, "values": {"band_gap_eV": 0.0}, "ground_state": {"method": "r²SCAN", "program": "dft", "energy_above_hull_meV_per_atom": 47, "band_gap_eV": 0.0, "magnetic_order": "none"}, "run_times": {"this_property": ["HSE06 single point with band energies (8 atoms, 147 k-points, bands at 5 k-points): 2.2 min on 16 vCPUs (AMD EPYC).", "HSE06 single point (8 atoms, 147 k-points): 54 s on 16 vCPUs (AMD EPYC).", "Together these used 50 vCPU-minutes."]}}